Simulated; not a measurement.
{"material": "Pt(001) on TiSi₂(001) (C54 structure)", "family": "metal films on ceramics with which they would react", "design": {"metal": "Pt(001)", "substrate": "TiSi2(001)"}, "interface": "Pt(001) on TiSi₂(001) (C54 structure)", "metal_structure": "fcc", "model": "A clean film on a clean face, at 0 K. It is strained to a common cell with at least six of its atoms to a layer, and never to a smaller one or a multiple of that, even where the two lattices match, so it usually meets the face at many different sites. The work of adhesion is the work to part them, or twice the metal's surface energy if that is less. The contact angle follows from it by the Young–Dupré equation.", "method": "r²SCAN+rVV10 with PAW at 450 eV, in the DFT code. The learned potential PET-MAD searched for the face's reconstruction and the film's placing, and DFT relaxed the lowest that it found, with the ceramic's lower half held and the film's outer layers rigid. There is no dipole correction. Each material's crystal and surface energy, and an insulator's band edges, were calculated once beforehand, and aren't among this design's timed runs.", "check_against_measurements": {"summary": "This method failed its check. On 45 pairs that would react, changes in the work of adhesion were 1.3 J/m² from those of liquid drops, mostly read at second hand, where 0.45 was allowed and predicting none gives 0.94. Under half of the large changes had the right sign. The drops' works were divided by 0.78, for temperature. A real drop lies on the products of its reaction, while this film lies on the unreacted crystal. The angle was not scored, and the height and any barrier are unchecked.", "properties": {}}, "work_of_adhesion_J_per_m2": 5.0, "work_to_part_J_per_m2": 5.08, "work_to_part_before_sides_relax_J_per_m2": 5.54, "work_to_part_by_PET_MAD_J_per_m2": 4.31, "contact_angle_degrees": 0, "metal_surface_energy_J_per_m2": 2.5, "ceramic_surface_energy_mean_of_both_faces_J_per_m2": 2.26, "first_layer_above_highest_ceramic_atom_angstrom": 1.6, "first_layer_to_nearest_ceramic_atom": {"Pt–Si": {"least_angstrom": 2.3, "mean_angstrom": 2.49}, "Pt–Ti": {"least_angstrom": 2.43, "mean_angstrom": 2.71}}, "in_the_top_angstrom_of_a_cell_of_the_bare_face": "1 Ti and 2 Si", "area_angstrom2": 117.5, "film_principal_strains": [0.0264, -0.0096], "angle_as_laid_between_film_shortest_in_plane_bond_and_face_shortest_repeat_degrees": 0.0, "k_mesh": [3, 2, 1], "crystals": ["TiSi₂ is indexed in Fddd, with a = 4.771 Å, b = 8.210 Å, c = 8.514 Å, as DFT relaxed it. It started from the Crystallography Open Database's entry 1532210, which PET-MAD relaxed first."], "structure_relaxed_by_PET_MAD": {"cell_angstrom": [[0.046, 8.25, 0.0], [-14.243, 0.0, 0.0], [0.0, 0.0, 25.46]], "elements": ["Si", "Si", "Si", "Si", "Si", "Si", "Si", "Si", "Si", "Si", "Si", "Si", "Ti", "Ti", "Ti", "Ti", "Ti", "Ti", "Ti", "Ti", "Ti", "Ti", "Ti", "Ti", "Si", "Si", "Si", "Si", "Si", "Si", "Si", "Si", "Si", "Si", "Si", "Si", "Ti", "Ti", "Ti", "Ti", "Ti", "Ti", "Si", "Si", "Si", "Si", "Si", "Si", "Si", "Si", "Si", "Si", "Si", "Si", "Ti", "Ti", "Ti", "Ti", "Ti", "Ti", "Si", "Si", "Si", "Si", "Si", "Si", "Si", "Si", "Si", "Si", "Si", "Si", "Pt", "Pt", "Pt", "Pt", "Pt", "Pt", "Pt", "Pt", "Pt", "Pt", "Pt", "Pt", "Pt", "Pt", "Pt", "Pt", "Pt", "Pt", "Pt", "Pt", "Pt", "Pt", "Pt", "Pt", "Pt", "Pt", "Pt", "Pt", "Pt", "Pt", "Pt", "Pt", "Pt", "Pt", "Pt", "Pt", "Pt", "Pt", "Pt", "Pt", "Pt", "Pt", "Pt", "Pt", "Pt", "Pt", "Pt", "Pt", "Pt", "Pt", "Pt", "Pt", "Pt", "Pt", "Pt", "Pt", "Pt", "Pt", "Pt", "Pt"], "positions_angstrom": [[-8.277, 0.607, 5.513], [-10.628, 4.732, 5.513], [-3.529, 0.607, 5.513], [-5.88, 4.732, 5.513], [-13.025, 0.607, 5.513], [-1.132, 4.732, 5.513], [-8.319, 3.518, 5.513], [-10.67, 7.643, 5.513], [-3.571, 3.518, 5.513], [-5.922, 7.643, 5.513], [-13.066, 3.518, 5.513], [-1.174, 7.643, 5.513], [-10.671, 2.062, 5.5], [-13.022, 6.187, 5.5], [-5.924, 2.062, 5.5], [-8.274, 6.187, 5.5], [-1.176, 2.062, 5.5], [-3.527, 6.187, 5.5], [-8.297, 2.062, 7.63], [-10.648, 6.187, 7.63], [-3.549, 2.062, 7.63], [-5.9, 6.187, 7.63], [-13.045, 2.062, 7.63], [-1.152, 6.187, 7.63], [-10.692, 3.454, 7.63], [-13.043, 7.579, 7.63], [-5.944, 3.454, 7.63], [-8.295, 7.579, 7.63], [-1.196, 3.454, 7.63], [-3.547, 7.579, 7.63], [-5.902, 0.671, 7.63], [-8.253, 4.796, 7.63], [-1.154, 0.671, 7.63], [-3.505, 4.796, 7.63], [-10.65, 0.671, 7.63], [-13.0, 4.796, 7.63], [-7.146, 0.007, 9.771], [-9.455, 4.135, 9.79], [-2.348, -0.01, 9.763], [-4.724, 4.121, 9.749], [-11.869, -0.005, 9.978], [0.008, 4.11, 9.789], [-7.067, 2.727, 9.765], [-9.43, 6.833, 9.787], [-2.335, 2.723, 9.76], [-4.675, 6.903, 9.661], [-11.831, 2.732, 9.82], [-14.144, 6.805, 9.789], [-9.549, 1.442, 9.788], [-11.86, 5.51, 9.797], [-4.775, 1.347, 9.662], [-7.112, 5.526, 9.764], [-0.017, 1.41, 9.783], [-2.38, 5.519, 9.756], [-6.806, 4.131, 11.879], [-9.371, 0.01, 11.889], [-2.636, 4.119, 11.87], [-4.74, -0.002, 11.825], [-11.858, 4.144, 11.973], [-0.138, -0.016, 11.888], [-6.999, 1.39, 12.016], [-9.181, 5.502, 11.893], [-2.469, 1.394, 11.997], [-4.707, 5.717, 11.732], [-11.907, 1.286, 12.364], [-0.31, 5.482, 11.886], [-9.144, 2.765, 11.889], [-11.807, 7.015, 12.389], [-4.735, 2.528, 11.742], [-6.977, 6.871, 12.01], [-14.522, 2.736, 11.891], [-2.444, 6.856, 11.998], [-10.444, 10.981, 13.787], [-7.643, 11.014, 13.949], [-4.703, 11.052, 14.034], [-1.756, 11.008, 13.948], [-13.2, 11.015, 13.839], [-10.433, 8.256, 14.127], [-7.522, 8.264, 13.942], [-4.731, 8.276, 14.268], [-1.928, 8.257, 13.93], [-13.242, 8.282, 14.126], [-10.425, 13.766, 13.833], [-7.63, 13.765, 13.94], [-4.712, 13.742, 14.022], [-1.745, 13.755, 13.949], [-13.184, 13.801, 13.79], [-11.819, 12.394, 15.963], [-9.037, 12.39, 15.972], [-6.176, 12.396, 16.024], [-3.229, 12.397, 16.019], [-0.361, 12.397, 15.974], [-11.832, 9.695, 16.081], [-9.008, 9.649, 16.038], [-6.196, 9.68, 16.058], [-3.24, 9.675, 16.051], [-0.428, 9.649, 16.042], [-11.856, 6.843, 16.08], [-9.018, 6.885, 16.044], [-6.207, 6.862, 16.056], [-3.256, 6.861, 16.048], [-0.44, 6.891, 16.034], [-10.404, 11.019, 17.997], [-7.555, 11.019, 17.997], [-4.706, 11.019, 17.997], [-1.858, 11.019, 17.997], [-13.252, 11.019, 17.997], [-10.419, 8.27, 17.997], [-7.57, 8.27, 17.997], [-4.722, 8.27, 17.997], [-1.873, 8.27, 17.997], [-13.268, 8.27, 17.997], [-10.388, 13.769, 17.997], [-7.54, 13.769, 17.997], [-4.691, 13.769, 17.997], [-1.842, 13.769, 17.997], [-13.237, 13.769, 17.997], [-11.82, 12.394, 19.96], [-8.972, 12.394, 19.96], [-6.123, 12.394, 19.96], [-3.274, 12.394, 19.96], [-0.426, 12.394, 19.96], [-11.836, 9.644, 19.96], [-8.987, 9.644, 19.96], [-6.138, 9.644, 19.96], [-3.29, 9.644, 19.96], [-0.441, 9.644, 19.96], [-11.851, 6.895, 19.96], [-9.002, 6.895, 19.96], [-6.154, 6.895, 19.96], [-3.305, 6.895, 19.96], [-0.456, 6.895, 19.96]]}, "structure_relaxed_by_DFT": {"cell_angstrom": [[0.046, 8.25, 0.0], [-14.243, 0.0, 0.0], [0.0, 0.0, 25.46]], "elements": ["Si", "Si", "Si", "Si", "Si", "Si", "Si", "Si", "Si", "Si", "Si", "Si", "Ti", "Ti", "Ti", "Ti", "Ti", "Ti", "Ti", "Ti", "Ti", "Ti", "Ti", "Ti", "Si", "Si", "Si", "Si", "Si", "Si", "Si", "Si", "Si", "Si", "Si", "Si", "Ti", "Ti", "Ti", "Ti", "Ti", "Ti", "Si", "Si", "Si", "Si", "Si", "Si", "Si", "Si", "Si", "Si", "Si", "Si", "Ti", "Ti", "Ti", "Ti", "Ti", "Ti", "Si", "Si", "Si", "Si", "Si", "Si", "Si", "Si", "Si", "Si", "Si", "Si", "Pt", "Pt", "Pt", "Pt", "Pt", "Pt", "Pt", "Pt", "Pt", "Pt", "Pt", "Pt", "Pt", "Pt", "Pt", "Pt", "Pt", "Pt", "Pt", "Pt", "Pt", "Pt", "Pt", "Pt", "Pt", "Pt", "Pt", "Pt", "Pt", "Pt", "Pt", "Pt", "Pt", "Pt", "Pt", "Pt", "Pt", "Pt", "Pt", "Pt", "Pt", "Pt", "Pt", "Pt", "Pt", "Pt", "Pt", "Pt", "Pt", "Pt", "Pt", "Pt", "Pt", "Pt", "Pt", "Pt", "Pt", "Pt", "Pt", "Pt"], "positions_angstrom": [[-8.277, 0.607, 5.513], [-10.628, 4.732, 5.513], [-3.529, 0.607, 5.513], [-5.88, 4.732, 5.513], [-13.025, 0.607, 5.513], [-1.132, 4.732, 5.513], [-8.319, 3.518, 5.513], [-10.67, 7.643, 5.513], [-3.571, 3.518, 5.513], [-5.922, 7.643, 5.513], [-13.066, 3.518, 5.513], [-1.174, 7.643, 5.513], [-10.671, 2.062, 5.5], [-13.022, 6.187, 5.5], [-5.924, 2.062, 5.5], [-8.274, 6.187, 5.5], [-1.176, 2.062, 5.5], [-3.527, 6.187, 5.5], [-8.297, 2.062, 7.63], [-10.648, 6.187, 7.63], [-3.549, 2.062, 7.63], [-5.9, 6.187, 7.63], [-13.045, 2.062, 7.63], [-1.152, 6.187, 7.63], [-10.692, 3.454, 7.63], [-13.043, 7.579, 7.63], [-5.944, 3.454, 7.63], [-8.295, 7.579, 7.63], [-1.196, 3.454, 7.63], [-3.547, 7.579, 7.63], [-5.902, 0.671, 7.63], [-8.253, 4.796, 7.63], [-1.154, 0.671, 7.63], [-3.505, 4.796, 7.63], [-10.65, 0.671, 7.63], [-13.0, 4.796, 7.63], [-7.133, 0.011, 9.765], [-9.442, 4.138, 9.78], [-2.363, -0.008, 9.757], [-4.726, 4.126, 9.741], [-11.872, 0.001, 9.981], [-0.009, 4.115, 9.78], [-7.054, 2.705, 9.777], [-9.444, 6.836, 9.801], [-2.332, 2.716, 9.766], [-4.671, 6.92, 9.691], [-11.839, 2.727, 9.829], [-14.154, 6.81, 9.799], [-9.541, 1.444, 9.801], [-11.857, 5.528, 9.824], [-4.782, 1.336, 9.692], [-7.117, 5.539, 9.772], [-0.009, 1.418, 9.799], [-2.397, 5.545, 9.77], [-6.841, 4.134, 11.884], [-9.377, 0.026, 11.902], [-2.604, 4.12, 11.877], [-4.734, 0.001, 11.922], [-11.854, 4.133, 11.955], [-0.13, -0.023, 11.901], [-7.01, 1.412, 11.958], [-9.204, 5.529, 11.882], [-2.426, 1.393, 11.948], [-4.7, 5.697, 11.721], [-11.912, 1.305, 12.35], [-0.279, 5.461, 11.877], [-9.178, 2.796, 11.882], [-11.802, 6.978, 12.356], [-4.74, 2.555, 11.728], [-7.014, 6.878, 11.964], [-14.498, 2.725, 11.884], [-2.434, 6.837, 11.942], [-10.443, 10.966, 13.792], [-7.63, 11.021, 13.92], [-4.682, 11.046, 14.02], [-1.785, 11.012, 13.932], [-13.216, 11.029, 13.85], [-10.441, 8.238, 14.118], [-7.481, 8.272, 13.905], [-4.73, 8.272, 14.355], [-1.978, 8.253, 13.888], [-13.235, 8.297, 14.12], [-10.41, 13.752, 13.842], [-7.606, 13.763, 13.92], [-4.724, 13.745, 14.014], [-1.753, 13.75, 13.918], [-13.181, 13.815, 13.79], [-11.82, 12.392, 15.937], [-9.037, 12.383, 15.944], [-6.175, 12.386, 15.998], [-3.227, 12.401, 15.994], [-0.36, 12.399, 15.948], [-11.828, 9.697, 16.054], [-9.012, 9.643, 15.996], [-6.225, 9.688, 16.04], [-3.211, 9.684, 16.04], [-0.423, 9.648, 16.006], [-11.859, 6.836, 16.052], [-9.023, 6.88, 16.008], [-6.237, 6.848, 16.044], [-3.226, 6.848, 16.032], [-0.436, 6.892, 15.991], [-10.406, 11.018, 17.94], [-7.558, 11.018, 17.94], [-4.709, 11.018, 17.94], [-1.86, 11.018, 17.94], [-13.255, 11.018, 17.94], [-10.422, 8.268, 17.94], [-7.573, 8.268, 17.94], [-4.724, 8.268, 17.94], [-1.876, 8.268, 17.94], [-13.27, 8.268, 17.94], [-10.391, 13.767, 17.94], [-7.542, 13.767, 17.94], [-4.694, 13.767, 17.94], [-1.845, 13.767, 17.94], [-13.239, 13.767, 17.94], [-11.823, 12.392, 19.903], [-8.974, 12.392, 19.903], [-6.126, 12.392, 19.903], [-3.277, 12.392, 19.903], [-0.428, 12.392, 19.903], [-11.838, 9.643, 19.903], [-8.99, 9.643, 19.903], [-6.141, 9.643, 19.903], [-3.292, 9.643, 19.903], [-0.444, 9.643, 19.903], [-11.854, 6.893, 19.903], [-9.005, 6.893, 19.903], [-6.156, 6.893, 19.903], [-3.308, 6.893, 19.903], [-0.459, 6.893, 19.903]]}, "work_of_adhesion_is_capped": "The calculated work to part is larger than the metal's own work of cohesion, so the work of adhesion is the latter. The work to part is the interface's, and a margin of under about 0.1 J/m² doesn't settle which would break first.", "notes_on_the_results": {"warnings": ["The ceramic's highest atom, from which the height is taken, is one Si that stands 0.43 Å higher than the top of the bare face. It needn't have risen alone.", "The ceramic itself would cleave for less than the work of adhesion, at 4.52 J/m².", "By PET-MAD's energies of known phases, these two would react, by 0.66 eV an atom. This is their contact before any new phase has grown."]}, "run_times": ["search of a film's placings with PET-MAD (132 atoms): 63 s on 16 vCPUs (Intel Xeon).", "r²SCAN+rVV10 relaxation of a slab, 5 runs (60 to 132 atoms): 45 to 326 s each on 16 vCPUs (AMD EPYC)."]}